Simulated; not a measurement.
{"formula": "Hf2Co3Ir", "space_group": "R-3m", "property": "magnetocrystalline anisotropy and orbital moments", "method": {"name": "r²SCAN with spin–orbit coupling, in the projected form, by second variation, summed by tetrahedra, without the spins' canting", "program": "dft", "known_error": "On 20 ferromagnetic metals in our tests, given their measured structures and orders, it had the measured easy direction for 16 and the anisotropy constant within a factor of two for 10, but another order can reverse its sign. r²SCAN has no unique form for spins that can tilt. On 60 random magnets with small cells, in the DFT code but with smearing, older PAW data and coarser k-meshes, the spin–orbit part in its multicollinear form, which we trust less, differed from the projected form's by a median of 21%, and had the other sign for 6."}, "notes": ["With so heavy an element, second variation can be a third off a self-consistent result.", "The anisotropy is for 0 K, and includes the dipolar energy. We haven't tested the orbital moments against measurements.", "The remaining notes are on the crystal's structure and ground state.", "r²SCAN puts the magnetic metals Cr, Fe and Co too low in energy beside many of their compounds, so one that has been made can seem unstable, most of all where that element is among its competing phases.", "r²SCAN can give a metal moments that are too large, or that the real one lacks, and can choose the wrong order."], "values": {"anisotropy_constant_MJ_per_m3": -4.18, "anisotropy_energy_meV_per_magnetic_atom": -0.76, "easy_plane_at_right_angles_to": "c", "direction_is_clear_of_the_k_point_error": true, "field_that_turns_it_out_of_the_plane_T": 19, "spin_magnetisation_T": 0.54, "orbital_moments_μB": {"spins along c": {"Hf": -0.015, "Co": 0.08}, "spins along a": {"Hf": -0.032, "Co": 0.103}}}, "structure": {"cell": {"a": 4.791, "c": 13.214}, "sites": [["Hf", "6c", 0, 0, 0.386], ["Co", "9d", 0.5, 0, 0.5], ["Ir", "3a", 0, 0, 0]], "relaxed_in": "r²SCAN", "starting_structure": "a calculated one from the Alexandria database"}, "ground_state": {"method": "r²SCAN", "program": "dft", "energy_above_hull_meV_per_atom": 36, "magnetic_order": "ferromagnetic"}, "notes_on_the_results": {"notes": ["Spin–orbit coupling is added to the collinear state by second variation. In r²SCAN the spin moments within atomic spheres are Hf −0.17, Co 1.65 μB.", "The spins lie in the plane at right angles to c. Along c they cost 0.76 meV per magnetic atom more, so K = −4.18 MJ/m³, to within about 0.18 from the k-points and how they are summed.", "In meV per magnetic atom, the energy along a less that along c is made of −0.67 from spin–orbit coupling in second variation with smearing, −0.06 from removing the smearing and −0.03 from the dipolar fields between the atoms (without a sample's shape). Half the change in each element's spin–orbit energy is Hf −0.25, Co −0.20, Ir −0.15. That splits what two elements cause together equally between them, and would add up to the first part if second order were exact.", "Orbital moments are means over a site's atoms, projected on orthogonalised (Löwdin) atomic orbitals, in second variation, and positive where parallel to the atom's spin.", "As a magnet it has no easy axis, and so no magnetic hardness.", "The dipolar part is summed over the spin density of the run without spin–orbit coupling. It leaves out each atom's field on itself, taking an atom to be all the points that lie nearest to it.", "In its projected form, r²SCAN sees the spin density only along the direction that is being tested, so a tilt of the spins away from that direction has no exchange field. Symmetry lets the spins cant when they lie along some of these directions. The projected form leaves out the energy of that canting, which can exceed the whole anisotropy, and reverse its sign.", "The finest k-mesh has 3,584 points. The directions' energies are summed on it by tetrahedra, which have no smearing but converge more slowly with the k-mesh. The density, the spin and orbital moments and the elements' shares have a Gaussian smearing of 0.1 eV. The PAW data and the cutoff, of 627 eV, are the defaults of the DFT code."]}, "run_times": {"this_property": ["r²SCAN single point (6 atoms, 448 k-points, spin-polarised): 29 s on 4 vCPUs (Intel Xeon).", "NumPy and SciPy, dipolar sum over the spin density: 4 s on 4 vCPUs (Intel Xeon).", "r²SCAN single point with force-theorem magnetic anisotropy, continued from the converged state (6 atoms, 448 k-points, 3,584-point k-mesh for the non-self-consistent bands, spin-polarised): 4.0 min on 4 vCPUs (Intel Xeon).", "Together these used 18 vCPU-minutes."]}}